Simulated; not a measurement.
{"formula": "SrIr2", "space_group": "Fd-3m", "property": "surface energy and work function", "of": {"face": "(3 1 1)", "termination": "half a plane of Ir, with Sr at 0.87 Å beneath it as cut"}, "method": {"name": "r²SCAN on a slab", "program": "dft", "known_error": "In our r²SCAN tests on four faces of Fe and Ni, work functions were 0.25 to 1.0 eV too low, and Fe's mean surface energy matched measurement; other magnets' are untested."}, "notes": ["Those differ slightly, which adds to the error of any difference between the runs, and can by itself fail a check.", "The slab was started in the crystal's magnetic order, and no other was tried at the face.", "The surface stress is rough: in our test on one face of a metal, it went from 0.8 to 1.9 N/m with the mesh and the thickness.", "The cut leaves half of one plane on each side, and a face that ends in a whole plane can have very different values.", "The cut breaks 30.5 Sr–Ir (3.19 Å), 14.2 Ir–Ir (2.72 Å) and 6.1 Sr–Sr (3.33 Å) bonds per nm², for the two new faces together.", "The slab is bare and stoichiometric. A learned potential (PET-OMat) chose its cut and starting positions, from which r²SCAN relaxed it. A reconstruction may have been missed, and no other thickness was tried.", "The values leave out spin–orbit coupling.", "The remaining notes are on the crystal's structure and ground state.", "A real form can lie above another if it is made at high pressure or temperature. DFT can also misrank two forms, as r²SCAN puts rutile above anatase, and hcp Co above bcc."], "caution": "The crystal's structure or ground state is in some doubt; see the notes after the results.", "structure": {"origin_choice": 2, "cell": {"a": 7.7}, "sites": [["Sr", "8a", 0.125, 0.125, 0.125], ["Ir", "16d", 0.5, 0.5, 0.5]], "relaxed_in": "r²SCAN", "starting_structure": "a calculated one from the Materials Project", "slab": {"atoms": 60, "thickness_A": 11.6, "surface_cell": {"a": 9.43, "b": 10.89, "gamma": 73.2}}}, "values": {"surface_energy_J_per_m2": 1.43, "work_function_eV": 3.31, "tensile_surface_stress_averaged_over_directions_N_per_m": 1.2, "outer_atoms_move_out_from_slab_middle_A": {"Ir": -0.45}}, "ground_state": {"method": "r²SCAN", "program": "dft", "energy_above_hull_meV_per_atom": 52, "magnetic_order": "ferromagnetic"}, "notes_on_the_results": {"notes": ["Another cut of this face gives 1.49 J/m², as the mean of its two sides.", "The remaining notes are on the crystal's structure and ground state.", "The crystal lies 52 meV per atom above another structure of this formula, one from our own calculations in space group P4_132.", "DFT often gives a metal weak moments that the real one lacks, so this one's may not be real.", "Spin–orbit coupling takes the ground state's density of states at the Fermi level from 0.63 to 0.91 per eV per atom. So large a change may come from a sharp peak, and is then unreliable.", "Spin–orbit coupling takes the ground state's largest spin moment from 0.26 to 0.15 μB."]}, "run_times": {"this_property": ["The learned potential PET-OMat, first guess at the structure, which DFT may not use (6 atoms): 7 s on 4 vCPUs (AMD EPYC).", "The learned potential PET-OMat, screening and relaxations of candidate slabs, 3 runs (at most 96 atoms): from 45 s (1 face) to 3.0 min (7 faces) on 16 vCPUs (AMD EPYC), summing to 5.1 min.", "r²SCAN relaxation in a fixed cell, 6 runs (spin-polarised, cell with vacuum): from 56 s (18 atoms, 49 k-points, 4 steps) to 13 min (30 atoms, 28 k-points, 6 steps) on 16 vCPUs (AMD EPYC), summing to 23 min.", "r²SCAN single point, 2 runs (spin-polarised, cell with vacuum): 2.6 min (18 atoms, 100 k-points) and 6.5 min (36 atoms, 50 k-points) on 16 vCPUs (AMD EPYC).", "r²SCAN single point, 3 runs (6 atoms, spin-polarised): from 72 s (1,500 k-points) to 2.1 min (1,680 k-points) on 4 vCPUs (AMD EPYC), summing to 4.8 min.", "r²SCAN single point, 7 runs (spin-polarised): from 59 s (18 atoms, 100 k-points, cell with vacuum) to 7.7 min (30 atoms, 60 k-points, cell with vacuum) on 16 vCPUs (AMD EPYC), summing to 24 min.", "r²SCAN relaxation in a fixed cell (60 atoms, 16 k-points, spin-polarised, cell with vacuum, 10 steps): 3.8 h on 16 vCPUs (AMD EPYC).", "Together these used 77 vCPU-hours.", "These runs were for 6 cuts of its faces together."]}}